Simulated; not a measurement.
{"formula": "Cs3K2AuBi2", "space_group": "R-3m", "property": "electric field gradients and quadrupole couplings", "method": {"name": "r²SCAN+rVV10", "program": "dft", "known_error": "These runs use's own PAW data, which differ from the ground state's."}, "notes": ["Spin–orbit coupling is left out, which can move the gradients at and beside Au and Bi. In our tests it moved some heavy elements' by next to nothing, and Bi's in Bi₂Se₃ by over half.", "The remaining notes are on the crystal's structure and ground state.", "Without spin–orbit coupling, the gap in r²SCAN+rVV10 of a compound of Pb, Bi or Po can be far wider than the real one, as it is in PbTe and Bi₂Te₃.", "With spin–orbit coupling a gap in r²SCAN+rVV10 is usually too narrow, so it needn't be nearer the real one than the gap without."], "structure": {"cell": {"a": 6.249, "c": 29.63}, "sites": [["Cs", "3a", 0, 0, 0], ["Cs", "6c", 0, 0, 0.1391], ["K", "6c", 0, 0, 0.2846], ["Au", "3b", 0, 0, 0.5], ["Bi", "6c", 0, 0, 0.4072]], "relaxed_in": "r²SCAN+rVV10", "starting_structure": "a guess, made by putting other elements into another crystal's structure, and relaxing or resizing it with learned potentials"}, "values": {"sites": {"Cs1": {"Vzz_1e21_V_per_m2": 1.53, "asymmetry": 0.0, "isotope": "133Cs", "quadrupole_coupling_size_MHz": 0.127, "highest_NQR_line_MHz": 0.027}, "Cs2": {"Vzz_1e21_V_per_m2": 7.53, "asymmetry": 0.0, "isotope": "133Cs", "quadrupole_coupling_size_MHz": 0.624, "highest_NQR_line_MHz": 0.134}, "K": {"Vzz_1e21_V_per_m2": 1.28, "asymmetry": 0.0, "isotope": "39K", "quadrupole_coupling_size_MHz": 1.87, "highest_NQR_line_MHz": 0.936}, "Au": {"Vzz_1e21_V_per_m2": -46.0, "asymmetry": 0.0, "isotope": "197Au", "quadrupole_coupling_size_MHz": 609, "highest_NQR_line_MHz": 304}, "Bi": {"Vzz_1e21_V_per_m2": 35.6, "asymmetry": 0.0, "Vzz_axis": "along c (towards a neighbouring Au)", "isotope": "209Bi", "quadrupole_coupling_size_MHz": 364, "highest_NQR_line_MHz": 60.6}}}, "ground_state": {"method": "r²SCAN+rVV10", "program": "dft", "energy_above_hull_meV_per_atom": 0, "magnetic_order": "none"}, "notes_on_the_results": {"notes": ["The gradients are for atoms at rest. Vzz is the tensor's principal value of largest size. A coupling is the size of eQVzz/h, for the isotope's tabulated quadrupole moment Q (Stone, IAEA, INDC(NDS)-0833, 2021, and for Bi arXiv:2503.19488). A site's number counts its element's sites in the structure's order.", "By Löwdin's projections in the DFT code, Bi's p orbital along the axis of Vzz holds 1.24 electrons, and the two across it 1.45 each on average. These counts move charge from anions to cations, so they compare only between sites with like neighbours, and to about 0.03 electron. In our tests such counts followed large changes of a gradient, but not always those of about 10%.", "The gradient at Au is less sure than the known error says. Those of linear gold(I) were 11 to 38% too small, and those of square-planar gold(III) up to 1.9 mm/s off, most of all where the measured one is near zero."]}, "run_times": {"this_property": ["r²SCAN+rVV10 single point with electric field gradients (8 atoms, 108 k-points): 31 s on 4 vCPUs (Intel Xeon).", "r²SCAN+rVV10 single point (8 atoms, 108 k-points): 30 s on 4 vCPUs (Intel Xeon).", "Together these used 4.1 vCPU-minutes."]}}